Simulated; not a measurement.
{"material": "amorphous Ta₈₄Te₁₆ oxide", "family": "optical oxide films and glasses", "design": {"base": "Ta", "second": "Te", "second_percent": 16, "third": null, "third_percent": 0, "fourth": null, "fourth_percent": 0}, "nominal_atomic_percent": {"O": 70.76, "Ta": 24.56, "Te": 4.68}, "method": "The learned potential PET-MAD-S 1.6 cooled 6 melts of about 98 atoms (starting temperature 4000 to 4400 K) at 88 to 98 K/ps, with its pressure corrected to DFT's, to 45% of their starting temperature, and then to 300 K in a few ps. r²SCAN+rVV10 then relaxed each glass's atoms and volume at 0 K. Springs kept the hot anions from pairing. So fast a quench leaves more disorder than a real glass has, and the composition may really crystallise or unmix. VASP then calculated the cells in r²SCAN+rVV10 at one k-point, without spin. A cell counts as relaxed if no force is over 0.15 eV/Å. A learned potential proposes how the ions follow a strain or a field, and directions in which it slides are pinned. That can leave one cell's modulus a fifth too high. The moduli are Voigt's averages, an upper bound. Neighbours are counted within 1.32 times the cation's usual distance to its three nearest anions, and their means are over the cations. The mean bond length averages each kind of bond's median. The formation energy is from the elements' crystals and molecules, whose runs had their own cutoff and k-meshes, with no correction. The electrons' responses are plain r²SCAN's. The spectrum is of independent electrons on a finer mesh, with the empty bands raised by HSE06's shift. Tauc's line is fitted where α is 30,000 to 200,000 per cm, and no gap is given where it ends well below the cells' lowest transitions. The index is at 633 nm, from ε∞ in a finite field, with that spectrum's dispersion.", "check_against_measurements": {"summary": "Against measurements on dense films and bulk glasses of oxides and oxynitrides, this method's mean error, and its root-mean-square error in a change, were: density 1% low and 5% (45 cases); Young's modulus 18% low and 21% (29 cases); index 1% high and 3% (34 cases); dielectric constant κ 3% low and 37% (76 cases); Tauc gap 13% low and 23% (31 cases, and 1 with no value). Over amorphous materials of all sorts, they were 1% high and 2% for 50 bond lengths, and 1% high and 13% for 53 coordination numbers. No formation energy or thermal conductivity was compared.", "properties": {"density": {"bar": "met", "least_change_taken_as_resolved": "12%"}, "Young's modulus": {"bar": "missed, with an error in a change of 21% (23% among films), against a bar of 11% and 64% for predicting no change", "least_change_taken_as_resolved": "26%"}, "refractive index": {"bar": "missed, with an error in a change of 4.1% among films, against a bar of 3.5% and 19% for predicting no change", "least_change_taken_as_resolved": "7%"}, "dielectric constant κ": {"bar": "missed, with an error in a change of 37% (45% among films), against a bar of 15% and 90% for predicting no change", "least_change_taken_as_resolved": "57%"}, "Tauc gap": {"bar": "missed, with an error in a change of 23%, against a bar of 9% and 39% for predicting no change", "least_change_taken_as_resolved": "26%"}, "mean bond length": {"bar": "missed, with an error in a change of 2.7% among films, against a bar of 2% and 22% for predicting no change", "least_change_taken_as_resolved": "4%"}, "mean coordination number": {"bar": "missed, with an error in a change of 13% (15% among films), against a bar of 10% and 69% for predicting no change", "least_change_taken_as_resolved": "17%"}}}, "density_g_per_cm3": {"mean": 7.201, "standard_error": 0.084, "cells": 6}, "youngs_modulus_gpa": {"mean": 88.491, "standard_error": 3.868, "cells": 6}, "refractive_index": {"mean": 2.123, "standard_error": 0.018, "cells": 4}, "static_dielectric_constant": {"mean": 20.532, "standard_error": 1.229, "cells": 4}, "tauc_gap_ev": {"mean": 4.299, "standard_error": 0.053, "cells": 4}, "mean_coordination": {"mean": 5.337, "standard_error": 0.031, "cells": 6}, "mean_bond_length_angstrom": {"mean": 1.952, "standard_error": 0.003, "cells": 6}, "formation_energy_ev_per_atom": {"mean": -2.748, "standard_error": 0.01, "cells": 6}, "reuss_lower_bound_on_youngs_modulus_gpa": 81.422, "neighbours": {"O": {"Ta": {"number": 1.959, "median_distance_angstrom": 1.956}, "Te": {"number": 0.248, "median_distance_angstrom": 1.922}}, "Ta": {"O": {"number": 5.66, "median_distance_angstrom": 1.956}}, "Te": {"O": {"number": 3.679, "median_distance_angstrom": 1.922}}}, "spectrum": {"note": "Near and below the gap it includes the defect states that so fast a quench leaves.", "photon_energy_ev": [3.3, 3.8, 4.3, 4.8, 5.3, 5.8, 6.3, 6.8, 7.3], "epsilon_2": [0.0, 0.002, 0.028, 0.542, 1.844, 4.156, 5.719, 6.014, 5.624]}, "notes_on_the_results": {"remarks": ["HSE06's highest filled and lowest empty levels at Γ, which may be a defect's, lie 4.34, 4.05, 4.59, 3.86 eV apart in the cells. It puts the six levels on each side of the gap 1.00 eV further apart, on average, than r²SCAN does.", "Tauc's line is fitted to the cells' mean r²SCAN spectrum of independent electrons, raised by that much, where α is 30,000 to 200,000 cm⁻¹. α first reaches 10,000 cm⁻¹ at 4.50 eV and 100,000 cm⁻¹ at 5.05 eV.", "The cells' own indices are 2.147, 2.082, 2.105, 2.158, and those cells' mean density is 7.174 g/cm³."]}, "run_times": ["melt and quench on the learned potential PET-MAD-S 1.6 (with VASP's single points, to correct its pressure), 6 runs (96 to 99 atoms): 3,482 to 4,492 s each on 4 vCPUs (Intel Xeon).", "r²SCAN+rVV10 relaxation in VASP, 6 runs (96 to 99 atoms): 386 to 2,611 s each on 16 vCPUs (AMD EPYC, Intel Xeon).", "r²SCAN response to a field in VASP, 4 runs (96 to 99 atoms): 2,263 to 3,132 s each on 16 vCPUs (AMD EPYC, Intel Xeon).", "r²SCAN+rVV10 force constants in VASP, 4 runs (96 to 99 atoms): 706 to 883 s each on 16 vCPUs (AMD EPYC).", "r²SCAN+rVV10 elastic constants in VASP, 6 runs (96 to 99 atoms): 774 to 1,881 s each on 16 vCPUs (AMD EPYC, Intel Xeon).", "HSE06 levels in VASP, 4 runs (96 to 99 atoms): 317 to 397 s each on 16 vCPUs (AMD EPYC, Intel Xeon).", "r²SCAN optical spectrum in VASP, 4 runs (96 to 99 atoms): 502 to 1,079 s each on 16 vCPUs (AMD EPYC, Intel Xeon)."]}